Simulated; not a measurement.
{"title": "The residual resistivity of IrSi (MnP type) with Ir on sites of Si, 12.0 for each 100 of all its sites, which is 24% of its Si sites", "composition, at.%": {"Si": 38.0, "Ir": 62.0}, "the perfect crystal": "IrSi (MnP type), Pnma (62)", "series": ["The residual resistivity of IrSi (MnP type) with Ir on sites of Si", "The residual resistivity of IrSi (MnP type) with defects, about 12 for each 100 of all the crystal's sites", "The residual resistivity of silicides with the other element on sites of Si, about 12 for each 100 of all the crystal's sites"], "method": "The Kubo–Greenwood formula, summed by our own script on the levels and velocities of plane-wave PAW DFT in VASP 6.6.1, in r²SCAN, PBEsol and LDA, all on structures that PBEsol relaxed at 400 eV on 2×2×2 k-points. Each method has one self-consistent run on each cell, on 8 other inequivalent k-points, at 400 eV, with a Gaussian smearing of 0.1 eV and the PBE PAW datasets Si and Ir. The runs have no spin, and no moments were tried. A periodic cell conducts perfectly by itself, so each one's conductivity, as a mean over directions, was summed with an added scattering rate η of 0.1 to 0.5 eV (a Lorentzian's half width), and fitted to 1/(ρ + aη) + cη. The result is the cells' mean ρ, and the extrapolation is our own. The atoms are at rest, so it leaves out phonons, as well as grain boundaries, surfaces, spin–orbit coupling and localisation beyond the cell.", "structures found by": "Three supercells of different shapes each had 100 Si and 100 Ir sites. In each, 24 random Si atoms were replaced by Ir. Each cell was shaken and relaxed on the learned potential PET-MAD, and PBEsol then relaxed its atoms and its cell. The disorder is frozen in, and wasn't annealed. We didn't calculate whether the crystal would hold so much, or would hold it in this form, so a real film may instead have other defects, clusters or a second phase.", "our tests": "We compared about 680 of our results with about 3 defects for each 100 sites, in PBEsol, with the dilute limit by another method and program, which they needn't match exactly. In hosts with ample carriers, about 530 defects with no spin gave a median of 0.99 times that limit, with four fifths between 0.78 and 1.22 times, and all between 0.3 and 2.5. Another 70 weak scatterers, whose limit is under 5 µΩ·cm, gave 0.8 to 2.3 times, and 34 that were run with spin 0.2 to 1.9. In semimetals and other hosts with few carriers, 46 gave 0.1 to 3.3 times. That leaves out the cases that we call unresolved and ten whose guests lay in another place, and no larger amount was compared. The functionals share these errors, so their spread is no bound on them.", "lab check": "This method narrowly passed its lab check on crystals. r²SCAN (or PBEsol, for three with moments) was off by a factor of 1.32 on average, where our limit for passing is 1.35, against the measured residual resistivities of 21 crystals with 2 to 26% of vacancies or solutes. It gave 0.6 to 1.3 times the measured value, but 3.5 times for one nitride whose perfect crystal is unstable. It put in the right order all ten pairs that differ only in amount, and whose measured values differ by over 20%. None had interstitials or exchanged atoms, and none was of NiAl, TiN, Ru, Mo, Rh or Ir.", "doubts": ["Some of these results are doubtful; see the notes after them."], "results": {"r²SCAN": {"the residual resistivity, in µΩ·cm": 212, "the same from each cell alone, µΩ·cm": [208, 204, 224], "the same from η of 0.2 to 0.6 eV, µΩ·cm": 209, "the same for the perfect crystal, which should give zero, µΩ·cm": 1.8, "states at the Fermi level, per eV and atom": 0.51, "the perfect crystal's states there": 0.33}, "PBEsol": {"the residual resistivity, in µΩ·cm": 202, "the same from each cell alone, µΩ·cm": [197, 196, 212], "the same from η of 0.2 to 0.6 eV, µΩ·cm": 199, "the same for the perfect crystal, which should give zero, µΩ·cm": 2.3, "states at the Fermi level, per eV and atom": 0.56, "the perfect crystal's states there": 0.36}, "LDA": {"the residual resistivity, in µΩ·cm": 200, "the same from each cell alone, µΩ·cm": [196, 193, 210], "the same from η of 0.2 to 0.6 eV, µΩ·cm": 197, "the same for the perfect crystal, which should give zero, µΩ·cm": 2.3, "states at the Fermi level, per eV and atom": 0.56, "the perfect crystal's states there": 0.36}}, "the methods' range, as % of their mean": 6, "the resistivity over the number of defects for each 100 of all the sites, µΩ·cm": {"r²SCAN": 18, "PBEsol": 17, "LDA": 17}, "each element's rough share of the states at the Fermi level within the atoms' spheres, in r²SCAN, %": {"Si": 5, "Ir": 95}, "the relaxed cells, in PBEsol": {"density, g/cm³": 14.9, "the perfect crystal's density, g/cm³": 13.0, "swelling over the perfect crystal with as many sites, % by volume (unsure by 0.5 points or more)": 3.2, "the largest principal strain of any cell against the perfect crystal, at equal volumes, % (unsure by up to 2 points)": 8.3, "rms move of the atoms from their sites, Å": 0.32, "shortest and typical distance from an atom of the first element to the nearest of the second, Å": {"Si–Si": [2.53, 2.73], "Si–Ir": [2.3, 2.38], "Ir–Ir": [2.47, 2.6]}}, "the first cell": {"vectors, Å": [[-5.456, -3.633, 12.087], [-5.418, 14.189, -0.074], [-10.88, -7.078, -5.98]], "atoms, Å": [["Si", -7.32, -2.78, -0.53], ["Si", -11.59, -0.6, 8.85], ["Si", -7.25, 0.97, -0.57], ["Si", -15.31, 0.88, 3.39], ["Si", -11.8, 2.65, 2.53], ["Si", -12.58, 0.83, 5.62], ["Si", -14.55, 2.6, 0.34], ["Si", -9.9, 4.49, -2.65], ["Si", -11.82, 2.51, 8.62], ["Si", -7.16, 4.65, -0.22], ["Si", -14.49, 2.48, 6.53], ["Si", -15.37, 4.27, 3.6], ["Si", -11.85, 6.37, 2.54], ["Si", -12.68, 4.36, 5.48], ["Si", -9.91, 7.97, -2.54], ["Si", -11.83, 6.07, 8.49], ["Si", -7.3, 7.98, -0.51], ["Si", -14.5, 6.02, 6.38], ["Si", -10.02, -6.19, 3.56], ["Si", -11.83, 9.68, 2.54], ["Si", -12.58, 7.89, 5.48], ["Si", -9.2, -4.51, 0.36], ["Si", -9.93, -6.34, 9.29], ["Si", -11.9, 9.59, 8.56], ["Si", -7.15, 11.53, -0.63], ["Si", -9.19, -4.56, 6.57], ["Si", -9.9, -2.73, 3.55], ["Si", -7.35, -2.77, 5.61], ["Si", -6.43, -1.0, 8.57], ["Si", -1.8, 0.74, -0.4], ["Si", -9.05, -0.86, 6.57], ["Si", -9.93, 0.88, 3.46], ["Si", -6.25, 2.62, 2.43], ["Si", -7.0, 0.75, 5.66], ["Si", -6.28, 2.6, 8.58], ["Si", -9.06, 2.55, 6.43], ["Si", -10.02, 4.42, 3.4], ["Si", -6.38, 6.3, 2.57], ["Si", -9.93, 4.37, 9.34], ["Si", -17.88, -2.62, 5.74], ["Si", -9.09, 6.19, 6.54], ["Si", -6.37, 9.79, 2.44], ["Si", -7.14, 8.12, 5.47], ["Si", -9.06, 9.82, 0.31], ["Si", -17.24, 2.6, 2.71], ["Si", -18.16, 0.72, 5.58], ["Si", -9.21, 9.66, 6.31], ["Si", -4.52, -2.7, 3.36], ["Si", -17.3, 6.13, -3.47], ["Si", -18.12, 4.39, -0.4], ["Si", -3.81, -0.99, 0.43], ["Si", -4.54, -2.76, 9.53], ["Si", -17.21, 6.19, 2.3], ["Si", -11.72, -4.37, -3.59], ["Si", -12.79, -6.18, -0.44], ["Si", -3.59, 2.6, 0.57], ["Si", -15.34, -6.29, 3.69], ["Si", -11.88, -4.36, 2.58], ["Si", -4.43, 4.51, 3.46], ["Si", -11.79, -1.13, -3.14], ["Si", -12.7, -2.7, -0.44], ["Si", -3.59, 6.27, 0.38], ["Si", -15.33, -2.62, 3.52], ["Si", -11.78, -0.82, 2.49], ["Si", -12.7, -2.47, 5.59], ["Si", -14.59, -0.77, 0.48], ["Si", -15.35, 0.92, -2.53], ["Si", -12.61, 0.96, -0.5], ["Si", -14.56, 2.64, -5.47], ["Si", -15.35, 4.45, -2.6], ["Si", -11.82, 6.19, -3.48], ["Si", -12.84, 4.52, -0.47], ["Si", -20.03, 2.53, 6.53], ["Si", -10.01, -6.29, -2.53], ["Si", -11.86, 9.76, -3.61], ["Si", -12.59, 7.99, -0.53], ["Ir", -10.09, -2.63, -2.42], ["Ir", -11.75, -4.58, 8.23], ["Ir", -14.05, -4.16, 6.71], ["Ir", -10.74, -6.57, 6.96], ["Ir", -11.06, -0.83, -0.83], ["Ir", -8.16, -2.74, -3.96], ["Ir", -8.09, -0.88, -1.88], ["Ir", -9.94, 0.99, -2.35], ["Ir", -14.66, -1.39, 6.65], ["Ir", -10.87, -2.36, 7.09], ["Ir", -10.96, 3.04, -1.1], ["Ir", -13.13, -2.44, 8.53], ["Ir", -8.13, 2.97, -1.68], ["Ir", -10.72, 0.97, 1.16], ["Ir", -16.36, 2.47, 4.88], ["Ir", -13.5, 0.96, 1.76], ["Ir", -13.6, 2.52, 4.27], ["Ir", -10.76, 0.86, 7.18], ["Ir", -10.9, 6.14, -1.22], ["Ir", -13.52, 0.71, 7.86], ["Ir", -8.18, 6.17, -1.88], ["Ir", -14.51, 6.14, 0.62], ["Ir", -11.1, 4.55, 1.23], ["Ir", -16.42, 6.12, 4.66], ["Ir", -13.67, 4.11, 1.88], ["Ir", -13.7, 6.2, 4.09], ["Ir", -10.91, 4.24, 7.22], ["Ir", -10.89, 9.86, -1.4], ["Ir", -13.64, 4.32, 7.77], ["Ir", -8.14, 9.76, -1.9], ["Ir", -10.77, 8.16, 0.92], ["Ir", -10.98, -4.4, 4.91], ["Ir", -13.55, 8.16, 1.78], ["Ir", -8.25, -4.55, 4.31], ["Ir", -10.81, 7.9, 7.16], ["Ir", -5.51, -1.27, -1.24], ["Ir", -13.51, 7.83, 7.73], ["Ir", -8.28, -4.5, 10.24], ["Ir", -6.38, -0.94, 2.55], ["Ir", -8.91, -0.94, 0.52], ["Ir", -5.47, -2.87, 1.14], ["Ir", -10.85, -0.9, 4.71], ["Ir", -8.16, -2.99, 1.85], ["Ir", -8.16, -0.85, 4.34], ["Ir", -10.31, -2.85, 9.51], ["Ir", -5.51, -2.84, 7.33], ["Ir", -5.45, 2.65, -0.95], ["Ir", -8.25, -2.78, 7.86], ["Ir", -8.3, -1.35, 10.25], ["Ir", -9.03, 3.1, 0.67], ["Ir", -5.39, 0.87, 1.04], ["Ir", -10.86, 2.66, 4.77], ["Ir", -8.06, 1.04, 1.77], ["Ir", -8.11, 2.24, 4.24], ["Ir", -9.81, 0.9, 9.77], ["Ir", -7.45, 0.85, 11.26], ["Ir", -5.33, 0.8, 7.34], ["Ir", -5.45, 6.52, -1.17], ["Ir", -8.03, 0.87, 7.92], ["Ir", -8.11, 3.04, 10.16], ["Ir", -7.27, 4.41, 5.33], ["Ir", -9.01, 5.93, 0.64], ["Ir", -5.3, 4.55, 1.19], ["Ir", -10.94, 5.99, 4.93], ["Ir", -7.83, 4.42, 2.55], ["Ir", -8.26, 6.46, 4.25], ["Ir", -17.31, -0.85, 2.43], ["Ir", -16.27, -2.74, 1.2], ["Ir", -10.91, 5.87, 10.88], ["Ir", -8.12, 4.35, 7.71], ["Ir", -8.2, 5.93, 10.29], ["Ir", -10.12, 7.9, 3.37], ["Ir", -5.41, 7.97, 1.23], ["Ir", -10.96, 9.84, 4.78], ["Ir", -8.13, 8.09, 1.75], ["Ir", -8.21, 9.82, 4.11], ["Ir", -9.94, 7.8, 9.52], ["Ir", -16.26, 1.11, 1.13], ["Ir", -10.95, 9.75, 10.83], ["Ir", -8.07, 8.12, 7.73], ["Ir", -19.13, 2.48, 4.31], ["Ir", -5.4, 11.55, 1.08], ["Ir", -5.44, -1.28, 5.05], ["Ir", -8.13, 11.56, 1.68], ["Ir", -2.74, -0.97, 4.29], ["Ir", -18.22, 4.44, 5.5], ["Ir", -3.51, -1.08, 6.8], ["Ir", -16.34, 4.25, 1.25], ["Ir", -16.49, -8.14, 4.88], ["Ir", -19.04, 3.93, 1.9], ["Ir", -13.7, -8.07, 3.82], ["Ir", -4.64, 0.62, 3.54], ["Ir", -10.9, -6.32, -4.74], ["Ir", -5.46, 2.65, 4.7], ["Ir", -2.73, 0.71, 1.83], ["Ir", -13.62, -4.38, -2.03], ["Ir", -12.92, -6.32, 5.62], ["Ir", -14.43, -4.32, 0.4], ["Ir", -10.9, -6.11, 1.25], ["Ir", -16.25, -4.42, 4.85], ["Ir", -13.56, -6.05, 1.95], ["Ir", -13.61, -4.32, 4.15], ["Ir", -10.89, -2.5, -5.02], ["Ir", -5.51, 6.31, 4.84], ["Ir", -13.49, -2.63, -4.29], ["Ir", -13.69, -0.87, -1.79], ["Ir", -10.84, -2.71, 1.21], ["Ir", -16.34, -0.81, 4.75], ["Ir", -13.56, -2.41, 1.87], ["Ir", -13.64, -0.76, 4.2], ["Ir", -11.58, 2.49, -3.55], ["Ir", -10.89, 0.29, -4.72], ["Ir", -16.32, 2.72, -1.29], ["Ir", -13.54, 0.9, -4.18], ["Ir", -13.58, 2.66, -1.87], ["Ir", -16.27, 0.87, 7.2], ["Ir", -16.34, 6.15, -1.21], ["Ir", -13.54, 4.46, -4.22], ["Ir", -13.65, 6.29, -1.83], ["Ir", -14.53, -8.09, 6.51], ["Ir", -16.34, 4.33, 7.27], ["Ir", -11.01, -4.64, -1.19], ["Ir", -13.58, 7.81, -4.19], ["Ir", -8.25, -4.61, -1.84]]}, "notes_on_the_results": {"doubts": ["In our other runs, in r²SCAN and PBEsol, this crystal distorted throughout a point defect's cell, so part of the value may come from the host's own distortion.", "In the relaxation up to 15 of a cell's atoms on sites moved by over 0.6 Å, so many of its defects may have changed their form, and the name says only how they began.", "A cell changed its shape by 8%, which a film's surroundings might not allow. So it may no longer have the named structure."]}, "run_times": ["relaxations with the learned potential PET-MAD, and not DFT, 4 runs (200 atoms): 49 to 211 s each on 4 vCPUs (AMD EPYC, Intel Xeon).", "PBEsol relaxation, in VASP, 11 runs (200 atoms): 1,096 to 10,441 s each on 32 vCPUs (AMD EPYC, Intel Xeon).", "r²SCAN single point with optical matrix elements, in VASP, 6 runs (200 atoms): 1,287 to 6,099 s each on 32 vCPUs (AMD EPYC, Intel Xeon).", "PBEsol single point with optical matrix elements, in VASP, 6 runs (200 atoms): 1,130 to 4,143 s each on 32 vCPUs (AMD EPYC, Intel Xeon).", "LDA single point with optical matrix elements, in VASP, 6 runs (200 atoms): 1,239 to 3,418 s each on 32 vCPUs (AMD EPYC, Intel Xeon)."]}